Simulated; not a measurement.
{"material": "amorphous SiO₂/largely crystalline HfO₂ with an oxide layer of 75% Po and 25% Lu", "family": "dipole layers between amorphous silica and largely crystalline hafnia", "design": {"dopant": "Lu", "codopant": "Po", "share": 75}, "added_cations_1e14_per_cm2": {"Lu": 1.81, "Po": 5.44}, "method": "Learned potentials made this structure. NEP89 quenched the two films, and PET-MAD relaxed them, and then, with every mass set to 25 u, melted the middle of the stack at 5000 K, held it at 3200 K for 4.5 ps, cooled it to 1400 K in 9 ps and then to 100 K, and relaxed it. r²SCAN at 500 eV (PAW, Γ point, dipole correction) then relaxed it for up to 12 steps, towards 0.12 eV/Å. Atoms tagged 0 stayed where the potentials put them, and those tagged 2 moved as one body. The undoped stacks' and crystalline oxides' values were calculated beforehand in the DFT code, with the same PAW files. A threshold shift is the vacuum step of a blank, which is the same stack with a layer of HfO₂, less this stack's.", "check_against_measurements": "This method missed its check: for six elements, differences between mean shifts were 0.32 V off, where 0.25 was allowed and predicting no change gives 0.44. That supports a large change's direction, and not its size. The other quantities are unchecked. No measured shift was compared for Lu. No measured shift was compared for Po.", "limits": "There is no silicon channel, gate metal or fixed charge, and the layer was put at the interface by hand. The potentials have no explicit long-range electrostatics. PET-MAD's energies favour large dipoles more than r²SCAN's do, so it probably exaggerates differences between layers. The slab's free faces can set its gap. The melt's height is fixed by an assumed volume for each oxide, which the added thickness mostly repeats.", "note": "This is one small glass. Its step scatters from glass to glass by 0.6 to 1.2 V, depending on the layer, so only the mean of many is a prediction. A state's shares are as the DFT code divides it among the atoms, and another division would give other shares.", "zero_of_the_shifts": "The blank only adds HfO₂ to HfO₂, which should shift nothing, yet its vacuum step lies 0.26 ± 0.05 V from that of the stack with no layer, for an unknown cause. So the zero of these shifts is unsure by about that much, and those from the blank were mostly more negative than the measured ones.", "threshold_shift_of_all_cells_V": {"mean": -0.796, "standard_error": 0.071, "cells": 125, "mean_from_the_stack_with_no_layer": -0.527}, "r2SCAN": {"vacuum_step_hafnia_less_silica_eV": -1.237, "slab_gap_eV": 3.264, "highest_filled_state_shares": {"O": 0.93, "Si": 0.0, "Hf": 0.01, "Po": 0.03, "Lu": 0.03}, "lowest_empty_state_shares": {"O": 0.5, "Si": 0.01, "Hf": 0.04, "Po": 0.44, "Lu": 0.0}, "threshold_shift_V": 0.146, "largest_force_left_eV_per_angstrom": 0.352, "dopants": {"Lu": {"effective_coordination_number": 5.68, "oxygen_bond_angstrom": 2.233, "share_of_its_oxygens_on_Si": 0.17, "share_of_its_oxygens_on_Hf": 0.5}, "Po": {"effective_coordination_number": 3.58, "oxygen_bond_angstrom": 2.062, "share_of_its_oxygens_on_Si": 0.3, "share_of_its_oxygens_on_Hf": 0.45}}, "Si_O_Si_bridges": 43, "oxygens_on_one_Si": 10, "O_O_bonds": 0}, "structure_from_the_learned_potentials": {"cell_angstrom": [10.5, 10.5, 30.0], "elements": "O O O Si O O Si Si O O O O O O Si O O Si Si O O O Si O O Si Si Si Si O O O Si Si O O O O O O O O O Si O Si O O O O O O Si Si Si O Si O Si O Si O O Si O Si Si O O O O O O O Hf Hf O O O Hf O O O Hf O Hf Hf O O O O Hf O Hf O O Hf O Hf O Hf O O Hf O Hf O O O O O O Hf O O O O Hf Hf Hf O O O O O Hf O Hf O O O Hf Hf Hf O O Hf O Hf O O O O O O O O Po O Po O Po O O Lu O Po Po O O O O Lu O O O Po", "tags": "01010100010011000111100111110000001010000111001100110011100000001111001121211112211112222111111121111222212212222111221122211112121121122122112111111111111111111111111", "positions_angstrom": [[1.491, 1.993, 9.063], [1.993, 4.25, 10.36], [9.067, 2.102, 5.558], [5.01, 8.259, 12.296], [9.126, 8.83, 7.715], [5.543, 6.84, 13.056], [10.117, 4.784, 8.439], [3.852, 3.66, 6.726], [1.049, 8.034, 7.782], [4.959, 8.291, 10.648], [8.272, 7.332, 5.715], [5.706, 0.946, 8.284], [7.083, 2.14, 10.046], [0.618, 10.017, 9.265], [5.2, 6.271, 7.341], [8.322, 10.027, 5.52], [3.523, 3.583, 8.287], [0.896, 0.845, 10.135], [1.782, 4.351, 11.964], [9.992, 7.76, 9.968], [4.46, 1.316, 12.76], [2.605, 4.09, 5.814], [10.39, 8.672, 8.718], [10.353, 0.663, 17.525], [8.09, 3.962, 11.906], [3.199, 1.769, 11.917], [8.672, 0.09, 11.304], [9.362, 4.858, 11.567], [1.323, 4.971, 6.189], [8.034, 4.657, 5.911], [4.728, 7.453, 6.335], [4.507, 6.543, 8.788], [7.152, 0.854, 9.036], [3.943, 8.838, 6.631], [2.53, 7.51, 10.305], [4.949, 4.838, 6.637], [9.826, 4.763, 10.006], [9.481, 3.463, 7.735], [6.614, 1.457, 5.839], [8.233, 0.871, 7.817], [0.058, 4.29, 5.449], [7.709, 10.182, 10.036], [2.446, 3.055, 12.657], [3.89, 7.869, 9.474], [1.112, 4.947, 7.817], [1.286, 8.006, 6.169], [9.929, 1.05, 10.852], [3.764, 2.359, 10.488], [4.82, 10.1, 6.204], [6.773, 6.34, 7.602], [0.225, 4.446, 12.371], [7.849, 0.917, 12.455], [9.26, 3.594, 6.118], [5.319, 1.043, 6.694], [2.677, 3.051, 9.504], [3.391, 8.203, 12.716], [1.287, 1.193, 16.901], [9.29, 6.03, 7.8], [9.034, 8.709, 6.091], [0.013, 8.662, 5.441], [8.076, 6.075, 6.718], [2.578, 8.879, 5.781], [1.52, 6.485, 5.692], [8.101, 0.973, 6.194], [5.925, 9.375, 12.894], [2.296, 7.325, 11.901], [9.827, 7.793, 11.571], [0.796, 7.78, 12.293], [3.565, 8.89, 8.21], [4.25, 2.17, 6.298], [1.995, 0.742, 11.364], [2.426, 0.104, 16.575], [6.777, 5.449, 23.852], [2.919, 0.831, 20.718], [4.065, 5.686, 23.952], [4.142, 9.701, 20.3], [2.242, 3.731, 20.424], [5.902, 0.258, 20.539], [8.991, 3.951, 14.6], [4.182, 1.783, 23.992], [8.089, 0.334, 23.994], [6.847, 3.528, 16.675], [4.287, 0.537, 18.64], [6.547, 0.339, 18.598], [4.658, 3.158, 17.959], [6.847, 7.376, 23.166], [1.283, 3.642, 22.383], [5.144, 7.399, 24.385], [10.363, 3.566, 23.972], [7.447, 2.117, 18.935], [8.035, 7.406, 19.752], [3.979, 9.527, 17.163], [5.35, 5.885, 19.084], [1.502, 7.274, 19.062], [8.207, 1.428, 21.607], [8.585, 10.22, 15.24], [9.44, 9.157, 23.787], [2.533, 6.714, 20.922], [3.758, 5.315, 20.187], [5.589, 8.848, 18.637], [9.382, 1.554, 20.0], [7.906, 8.134, 24.559], [8.192, 6.259, 22.021], [9.056, 5.186, 23.546], [5.572, 2.033, 22.559], [3.471, 2.276, 19.433], [2.596, 2.193, 22.91], [4.776, 5.473, 22.137], [8.363, 10.292, 19.245], [2.211, 5.099, 23.389], [2.86, 0.075, 24.151], [8.364, 9.09, 22.077], [6.267, 3.955, 22.404], [2.511, 5.52, 18.59], [3.068, 9.26, 21.917], [9.942, 3.502, 19.704], [10.139, 6.846, 24.032], [4.055, 9.013, 23.622], [9.013, 5.56, 20.203], [6.758, 7.213, 18.251], [4.513, 3.734, 24.466], [5.373, 0.094, 24.112], [7.9, 3.373, 23.45], [7.358, 4.257, 20.72], [0.108, 7.292, 20.752], [9.449, 8.886, 20.27], [4.884, 3.493, 20.397], [9.267, 1.878, 23.329], [6.625, 1.896, 14.414], [0.088, 0.428, 23.939], [9.855, 6.796, 15.744], [6.408, 3.876, 18.835], [6.709, 0.193, 22.486], [0.854, 4.164, 18.28], [0.823, 1.906, 15.498], [2.758, 7.426, 23.848], [1.569, 0.297, 22.418], [6.476, 6.384, 16.202], [1.175, 6.904, 22.64], [5.68, 8.847, 22.219], [0.19, 2.017, 21.84], [10.379, 5.101, 21.921], [0.717, 8.873, 22.755], [10.499, 8.582, 18.529], [10.442, 5.879, 18.675], [5.746, 0.353, 16.65], [9.676, 3.585, 17.134], [1.323, 6.38, 15.36], [1.862, 2.268, 18.045], [9.77, 9.085, 16.518], [1.428, 4.678, 16.317], [9.249, 2.259, 15.618], [7.822, 5.329, 18.351], [3.037, 8.701, 18.899], [8.408, 5.198, 16.199], [4.894, 8.603, 15.62], [6.586, 2.503, 12.067], [4.875, 6.481, 14.956], [9.128, 9.188, 12.003], [0.124, 10.486, 20.634], [9.054, 6.429, 11.963], [2.478, 5.773, 12.415], [6.556, 10.211, 14.674], [1.977, 7.607, 16.815], [7.984, 8.425, 17.149], [5.213, 4.441, 14.499], [5.236, 2.761, 15.706]]}, "structure_after_r2SCAN": {"cell_angstrom": [10.5, 10.5, 30.0], "elements": "O O O Si O O Si Si O O O O O O Si O O Si Si O O O Si O O Si Si Si Si O O O Si Si O O O O O O O O O Si O Si O O O O O O Si Si Si O Si O Si O Si O O Si O Si Si O O O O O O O Hf Hf O O O Hf O O O Hf O Hf Hf O O O O Hf O Hf O O Hf O Hf O Hf O O Hf O Hf O O O O O O Hf O O O O Hf Hf Hf O O O O O Hf O Hf O O O Hf Hf Hf O O Hf O Hf O O O O O O O O Po O Po O Po O O Lu O Po Po O O O O Lu O O O Po", "tags": "01010100010011000111100111110000001010000111001100110011100000001111001121211112211112222111111121111222212212222111221122211112121121122122112111111111111111111111111", "positions_angstrom": [[1.491, 1.993, 9.063], [2.034, 4.248, 10.375], [9.067, 2.102, 5.558], [4.999, 8.428, 12.141], [9.126, 8.83, 7.715], [5.482, 7.086, 12.993], [10.117, 4.784, 8.439], [3.852, 3.66, 6.726], [1.049, 8.034, 7.782], [4.944, 8.358, 10.519], [8.272, 7.332, 5.715], [5.706, 0.946, 8.284], [7.157, 2.214, 9.92], [0.611, 10.015, 9.295], [5.2, 6.271, 7.341], [8.322, 10.027, 5.52], [3.523, 3.583, 8.287], [0.846, 0.873, 10.136], [1.778, 4.419, 11.968], [9.934, 7.8, 9.969], [4.232, 1.244, 12.991], [2.605, 4.09, 5.814], [10.39, 8.672, 8.718], [9.967, 1.19, 17.104], [8.061, 4.065, 11.767], [3.105, 1.773, 12.016], [8.598, 0.188, 11.323], [9.374, 4.953, 11.562], [1.323, 4.971, 6.189], [8.034, 4.657, 5.911], [4.728, 7.453, 6.335], [4.507, 6.543, 8.788], [7.152, 0.854, 9.036], [3.943, 8.838, 6.631], [2.487, 7.516, 10.223], [4.949, 4.838, 6.637], [9.866, 4.828, 10.01], [9.481, 3.463, 7.735], [6.614, 1.457, 5.839], [8.233, 0.871, 7.817], [0.058, 4.29, 5.449], [7.647, 10.208, 10.073], [2.447, 3.143, 12.692], [3.862, 7.864, 9.426], [1.112, 4.947, 7.817], [1.286, 8.006, 6.169], [9.864, 1.104, 10.81], [3.744, 2.314, 10.57], [4.82, 10.1, 6.204], [6.773, 6.34, 7.602], [0.209, 4.479, 12.362], [7.781, 1.124, 12.396], [9.26, 3.594, 6.118], [5.319, 1.043, 6.694], [2.697, 3.03, 9.525], [3.352, 8.364, 12.563], [0.864, 1.771, 16.485], [9.29, 6.03, 7.8], [9.034, 8.709, 6.091], [0.013, 8.662, 5.441], [8.076, 6.075, 6.718], [2.578, 8.879, 5.781], [1.52, 6.485, 5.692], [8.101, 0.973, 6.194], [5.91, 9.598, 12.604], [2.258, 7.425, 11.814], [9.778, 7.898, 11.563], [0.776, 7.929, 12.227], [3.565, 8.89, 8.21], [4.25, 2.17, 6.298], [1.883, 0.805, 11.419], [2.024, 0.697, 16.159], [6.276, 6.021, 23.5], [2.425, 1.41, 20.358], [3.564, 6.258, 23.6], [3.655, 10.271, 19.963], [1.734, 4.29, 20.035], [5.431, 0.812, 20.181], [8.648, 4.654, 14.333], [3.681, 2.355, 23.639], [7.588, 0.906, 23.642], [6.472, 4.045, 16.349], [3.806, 1.099, 18.305], [6.066, 0.924, 18.256], [4.211, 3.706, 17.544], [6.346, 7.948, 22.813], [0.782, 4.214, 22.031], [4.642, 7.971, 24.033], [9.862, 4.138, 23.619], [6.964, 2.685, 18.637], [7.538, 7.984, 19.444], [3.519, 10.076, 16.814], [4.865, 6.426, 18.766], [1.029, 7.848, 18.704], [7.702, 1.994, 21.253], [7.906, 10.831, 15.288], [8.938, 9.729, 23.435], [2.045, 7.296, 20.572], [3.266, 5.874, 19.858], [5.146, 9.423, 18.264], [8.87, 2.143, 19.661], [7.405, 8.706, 24.206], [7.691, 6.831, 21.669], [8.554, 5.758, 23.194], [5.071, 2.605, 22.206], [2.986, 2.822, 19.06], [2.095, 2.765, 22.558], [4.274, 6.045, 21.785], [7.906, 10.84, 18.789], [1.71, 5.671, 23.037], [2.359, 0.647, 23.799], [7.863, 9.662, 21.724], [5.766, 4.527, 22.052], [2.041, 6.095, 18.262], [2.565, 9.848, 21.565], [9.464, 4.075, 19.399], [9.637, 7.418, 23.679], [3.554, 9.585, 23.269], [8.532, 6.136, 19.873], [6.276, 7.76, 17.949], [4.011, 4.306, 24.114], [4.872, 0.666, 23.76], [7.399, 3.945, 23.098], [6.863, 4.82, 20.386], [-0.389, 7.867, 20.381], [8.954, 9.462, 19.91], [4.38, 4.046, 20.013], [8.766, 2.45, 22.976], [6.39, 2.49, 14.082], [-0.414, 1.0, 23.587], [9.541, 7.34, 15.282], [5.94, 4.446, 18.498], [6.208, 0.765, 22.134], [0.404, 4.72, 18.004], [0.406, 2.514, 15.103], [2.257, 7.998, 23.495], [1.068, 0.869, 22.066], [5.993, 6.789, 15.99], [0.674, 7.476, 22.288], [5.179, 9.419, 21.866], [-0.317, 2.594, 21.489], [9.895, 5.686, 21.572], [0.216, 9.445, 22.402], [10.043, 9.175, 18.163], [9.958, 6.444, 18.295], [5.246, 0.912, 16.343], [9.22, 4.096, 16.858], [0.966, 6.864, 15.068], [1.415, 2.83, 17.658], [9.297, 9.652, 16.197], [0.982, 5.181, 16.039], [8.837, 2.907, 15.268], [7.359, 5.868, 18.076], [2.58, 9.269, 18.56], [8.058, 5.862, 15.976], [4.459, 9.121, 15.295], [6.578, 2.723, 11.862], [4.452, 6.934, 14.729], [9.086, 9.29, 12.02], [-0.39, 11.068, 20.28], [9.057, 6.512, 11.965], [2.411, 5.889, 12.369], [5.952, 10.753, 14.335], [1.557, 8.151, 16.488], [7.682, 8.57, 16.754], [4.544, 4.897, 14.313], [4.854, 3.248, 15.432]]}, "run_times": ["melt and quench of 2 cells with the learned potential PET-MAD, 64 runs (167 atoms): 2,198 to 5,566 s each on 4 vCPUs (AMD EPYC, Intel Xeon).", "r²SCAN relaxation, 126 runs (167 atoms): 464 to 2,508 s each on 16 vCPUs (AMD EPYC, Intel Xeon).", "HSE06 single point, 4 runs (167 atoms): 649 to 1,400 s each on 16 vCPUs (AMD EPYC, Intel Xeon)."]}